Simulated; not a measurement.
{"formula": "AgIn(SeO4)2", "space_group": "C2/m", "property": "band gap under pressure", "method": {"name": "r²SCAN, from cells of slightly less and more volume with the shape and atoms relaxed, at 0 K", "program": "dft", "known_error": "In our tests of r²SCAN on nine mostly stiff crystals without moments, the gap's dE/d ln V was on average 1.0 eV from the measured one and its dE/dP 7 meV per GPa, though a soft crystal's error per GPa can be many times that."}, "notes": ["The remaining notes are on the crystal's structure and ground state.", "r²SCAN puts Cu's and Ag's filled d levels too high, so such a compound's gap is typically 0.8 to 1.5 eV too narrow, and can close."], "caution": "Some of these results are doubtful; see the notes after them.", "values": {"gap_slope_with_pressure_meV_per_GPa": null, "gap_slope_with_log_volume_eV": null, "least_direct_gap_slope_with_log_volume_eV": null, "hydrostatic_bulk_modulus_GPa": 28.8}, "structure": {"cell": {"a": 8.428, "b": 5.609, "c": 7.409, "beta": 89.22}, "sites": [["Ag", "2a", 0, 0, 0], ["In", "2c", 0, 0, 0.5], ["Se", "4i", 0.3625, 0, 0.2715], ["O", "4i", 0.2494, 0, 0.4555], ["O", "4i", 0.273, 0, 0.0809], ["O", "8j", 0.021, 0.2602, 0.715]], "relaxed_in": "r²SCAN", "starting_structure": "a calculated one, made by putting other elements into a structure from the Materials Project or the Crystallography Open Database and relaxing it with the learned potential PET-OMat"}, "ground_state": {"method": "r²SCAN", "program": "dft", "energy_above_hull_meV_per_atom": 1, "band_gap_eV": 1.5, "magnetic_order": "none"}, "notes_on_the_results": {"notes": ["With 2% less and more volume (steps of 0.02 in ln V), and the shape and atoms relaxed, the pressure changes by +0.63 and −0.53 GPa, which is a bulk modulus of 28.8 GPa. Each 1% of volume changes a by 0.47%, b by 0.04% and c by 0.47%, and the angles too.", "The r²SCAN gap changes by +22 meV when squeezed and by −12 meV when stretched. Those make no single slope. The squeezed side alone gives a dE/d ln V of −1.12 eV and the stretched side −0.61, and neither counts as a result.", "The least direct gap changes by −26 meV when squeezed and by −22 meV when stretched. Those make no single slope. The squeezed side alone gives a dE/d ln V of 1.30 eV and the stretched side −1.10, and neither counts as a result."]}, "run_times": {"this_property": ["r²SCAN relaxation in a fixed cell, 7 runs (12 atoms, 240 k-points): from 12 s (2 steps) to 24 s (7 steps) on 16 vCPUs (AMD EPYC), summing to 2.1 min.", "r²SCAN single point with band energies, 3 runs (12 atoms): from 13 s (63 k-points, bands at 55 k-points) to 22 s (48 k-points, bands at 55 k-points) on 4 vCPUs (AMD EPYC), summing to 49 s.", "Together these used 37 vCPU-minutes."]}}